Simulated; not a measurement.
{"material": "amorphous Al₀.₇Si₀.₃O₁.₂N₀.₃ on GaN", "family": "amorphous insulators on GaN and silicon carbide", "design": {"channel": "GaN", "host": "Al", "guest": "Si", "share": 0.3, "nitrogen": 0.2}, "what": "one cell of amorphous Al₀.₇Si₀.₃O₁.₂N₀.₃", "formula": "Al35N15O60Si15", "method": "Quenched from the melt with the learned potential PET-MAD, which also gave the vibrations, and relaxed with its cell in r²SCAN (our DFT code). The gap with vibrations is from one snapshot, so its difference from the gap at rest is noisy. A gap is at Γ. It passes over one filled level for every 20 anions, and up to as many empty ones that are spread over fewer than ten atoms. Our DFT code is version 0.2.0, and VASP is version 6.6.1, in our patched build r10. PET-MAD gives forces in two ways, as the gradient of its energy and by a quicker direct prediction, which needn't agree with it. This cell was quenched with the gradient, and the glasses in the method's own check against measurements with the direct forces. The optical permittivity is from r²SCAN in VASP.", "check_against_measurements": {"summary": "Barriers for holes were compared with 18 photoemission values from three groups, mostly of simple oxides on GaN. A change of insulator within one group's values was 0.63 eV off, against 1.03 eV for predicting no change, but among the metal oxides alone it was hardly better than predicting no change. Barriers for electrons failed the same check (1.6 eV off, no better than no change), and oxynitrides, the interface's own dipole and the other properties are unchecked.", "properties": {"barrier for holes": {"bar": "missed, with an error in a change of 0.63 eV, where 0.5 was allowed and predicting no change gives 1.03", "least_change_taken_as_resolved": "0.65 eV"}}, "failed": {"barrier for electrons": "an error in a change of 1.63 eV, against a bar of 0.50 and 1.60 for predicting no change"}}, "known_limit": "Against 12 measured cases on GaN and SiC, ten of this method's conduction edges were within about 0.8 eV, as often high as low. MgO's was about 3 eV too low, and that of an oxide of Al and Ti 1.5 eV too high. So a change in the barrier for electrons between insulators was no better than predicting none.", "caveats": ["By our own rule, a cell is partly crystallised if its cations' strongest Bragg peak is over half a perfect crystal's. Glassy ones have 0.15 to 0.4 of it, and some lie between.", "The hybrid's gaps of these glasses can miss those of real films by about 2 eV either way. Silica's is 9.9 eV against a measured 8.9 (Afanas'ev and Stesmans, 2000), and MgO's barriers on GaN are 2.3 eV for holes and 0.1 for electrons, against a measured 1.2 and 2.8 (Supardan and colleagues, 2019)."], "quench_ps": 14.1, "partly_crystallised": false, "density_g_cm3": 2.59, "optical_permittivity_zz": 2.663, "gap_ev": {"r2scan": 3.788, "hse06": 4.721, "dielectric_dependent_pbe0": 6.625, "dielectric_dependent_pbe0_with_vibrations": 6.364}, "cations": {"Al": {"anions_around": 4.143, "median_bond_angstrom": 1.813}, "Si": {"anions_around": 4.0, "median_bond_angstrom": 1.679}}, "largest_force_left_ev_angstrom": 0.039, "structure_from_learned_potential": {"lattice_angstrom": [[11.744, 0.0, 0.0], [0.0, 11.744, 0.0], [0.0, 0.0, 11.744]], "sites_fractional": [["O", 0.6646, 0.0541, 0.243], ["O", 0.6963, 0.6161, 0.0593], ["Si", 0.7476, 0.0997, 0.9543], ["O", 0.1194, 0.5086, 0.344], ["Al", 0.8654, 0.398, 0.2374], ["O", 0.723, 0.3698, 0.1893], ["O", 0.2035, 0.8575, 0.7168], ["Al", 0.8409, 0.7339, 0.7418], ["Al", 0.6092, 0.973, 0.1303], ["O", 0.7665, 0.2436, 0.3945], ["O", 0.8945, 0.2432, 0.2359], ["O", 0.7604, 0.4936, 0.8486], ["Si", 0.6211, 0.118, 0.5582], ["Al", 0.9269, 0.7694, 0.3482], ["O", 0.6412, 0.0185, 0.9948], ["Al", 0.9275, 0.2019, 0.095], ["O", 0.2333, 0.8731, 0.1615], ["Si", 0.7195, 0.7192, 0.1576], ["O", 0.4175, 0.9215, 0.7421], ["Al", 0.7752, 0.3272, 0.5263], ["O", 0.9141, 0.2635, 0.552], ["O", 0.3078, 0.0034, 0.5414], ["O", 0.2582, 0.0797, 0.7802], ["Al", 0.4397, 0.8173, 0.8802], ["N", 0.9086, 0.5963, 0.7122], ["O", 0.8604, 0.0003, 0.6236], ["Al", 0.5639, 0.3115, 0.5973], ["O", 0.0818, 0.4734, 0.9142], ["N", 0.8306, 0.9841, 0.9041], ["O", 0.4703, 0.9454, 0.1471], ["O", 0.6935, 0.2264, 0.6087], ["Al", 0.7873, 0.6136, 0.938], ["Al", 0.0162, 0.7533, 0.909], ["O", 0.4509, 0.0543, 0.3517], ["O", 0.7675, 0.4239, 0.652], ["O", 0.9388, 0.3171, 0.0033], ["Al", 0.7118, 0.8769, 0.9331], ["Al", 0.3352, 0.9485, 0.0964], ["O", 0.5384, 0.5318, 0.8628], ["N", 0.0516, 0.4423, 0.5599], ["Al", 0.0724, 0.8261, 0.6442], ["O", 0.2853, 0.0968, 0.0331], ["Si", 0.5304, 0.9945, 0.7739], ["Si", 0.0144, 0.3205, 0.6376], ["N", 0.1394, 0.2467, 0.9233], ["O", 0.0592, 0.8952, 0.5185], ["Al", 0.3442, 0.0619, 0.8993], ["N", 0.4643, 0.7026, 0.987], ["Si", 0.0304, 0.3482, 0.9059], ["O", 0.326, 0.5185, 0.9316], ["Al", 0.5801, 0.3543, 0.1326], ["O", 0.6882, 0.6379, 0.4494], ["Al", 0.058, 0.977, 0.3956], ["Al", 0.9247, 0.2156, 0.395], ["O", 0.3291, 0.3085, 0.0526], ["O", 0.7076, 0.1792, 0.8524], ["O", 0.8281, 0.8551, 0.431], ["O", 0.5553, 0.2577, 0.2513], ["O", 0.3538, 0.9195, 0.9464], ["N", 0.9583, 0.3585, 0.7709], ["O", 0.9352, 0.6741, 0.475], ["Al", 0.5663, 0.7023, 0.3663], ["Al", 0.7921, 0.7265, 0.5131], ["O", 0.7527, 0.7426, 0.8685], ["O", 0.3128, 0.224, 0.3526], ["O", 0.6945, 0.8398, 0.0901], ["Al", 0.9081, 0.9754, 0.76], ["Si", 0.9369, 0.633, 0.1327], ["O", 0.9026, 0.4202, 0.3849], ["N", 0.9666, 0.4983, 0.1732], ["O", 0.3699, 0.6937, 0.7918], ["Si", 0.1759, 0.2035, 0.3091], ["Si", 0.1048, 0.5359, 0.2089], ["O", 0.4892, 0.5935, 0.4321], ["Al", 0.2223, 0.7133, 0.7552], ["Al", 0.2903, 0.9712, 0.6772], ["Al", 0.1292, 0.1564, 0.7955], ["N", 0.9238, 0.6573, 0.9933], ["O", 0.9229, 0.0581, 0.4143], ["O", 0.039, 0.8624, 0.015], ["O", 0.6015, 0.0399, 0.6725], ["Si", 0.8615, 0.4658, 0.7468], ["O", 0.1605, 0.2335, 0.171], ["N", 0.2145, 0.526, 0.1205], ["Al", 0.541, 0.6176, 0.0879], ["Al", 0.4641, 0.2076, 0.3617], ["O", 0.0262, 0.0492, 0.8254], ["Al", 0.3099, 0.0578, 0.4094], ["Si", 0.5927, 0.5479, 0.5115], ["O", 0.1264, 0.6785, 0.6408], ["N", 0.9678, 0.8258, 0.7688], ["O", 0.0209, 0.8699, 0.289], ["Si", 0.4281, 0.6036, 0.8882], ["O", 0.5973, 0.6803, 0.2191], ["N", 0.8434, 0.7057, 0.2242], ["N", 0.6881, 0.03, 0.4703], ["O", 0.4858, 0.4817, 0.1243], ["N", 0.5047, 0.1978, 0.5138], ["O", 0.1075, 0.2248, 0.6671], ["O", 0.5804, 0.8861, 0.8489], ["O", 0.006, 0.0813, 0.078], ["Al", 0.342, 0.4505, 0.0762], ["Al", 0.6288, 0.4784, 0.7578], ["Al", 0.0954, 0.8387, 0.1591], ["O", 0.7511, 0.7793, 0.6384], ["Al", 0.586, 0.9865, 0.3611], ["N", 0.0748, 0.2772, 0.3803], ["O", 0.5688, 0.8436, 0.3691], ["O", 0.566, 0.3013, 0.9981], ["O", 0.4823, 0.1083, 0.8486], ["N", 0.1709, 0.0625, 0.3412], ["O", 0.1552, 0.6882, 0.8893], ["O", 0.0651, 0.6831, 0.1828], ["Al", 0.0112, 0.5896, 0.5935], ["Al", 0.7148, 0.212, 0.2524], ["O", 0.7831, 0.1605, 0.0722], ["O", 0.5818, 0.5646, 0.6454], ["Al", 0.575, 0.244, 0.8659], ["Si", 0.22, 0.2251, 0.0453], ["Al", 0.9841, 0.9956, 0.9656], ["Al", 0.1807, 0.5598, 0.9698], ["Si", 0.8229, 0.9869, 0.4923], ["Si", 0.0437, 0.4131, 0.4174], ["O", 0.5551, 0.341, 0.7459], ["O", 0.6223, 0.4116, 0.495]]}, "structure_after_r2scan": {"lattice_angstrom": [[11.859, 0.048, -0.185], [0.048, 11.825, 0.28], [-0.185, 0.28, 11.601]], "sites_fractional": [["O", 0.6672, 0.0628, 0.2375], ["O", 0.6984, 0.6143, 0.0572], ["Si", 0.753, 0.0954, 0.9466], ["O", 0.1226, 0.5087, 0.3482], ["Al", 0.8705, 0.3919, 0.2274], ["O", 0.7245, 0.3612, 0.1839], ["O", 0.1974, 0.8586, 0.7174], ["Al", 0.8384, 0.7367, 0.737], ["Al", 0.6158, 0.9727, 0.1292], ["O", 0.7719, 0.2458, 0.3999], ["O", 0.8971, 0.2379, 0.2358], ["O", 0.7543, 0.4937, 0.8401], ["Si", 0.6216, 0.1161, 0.5609], ["Al", 0.9263, 0.774, 0.3446], ["O", 0.6473, 0.0184, 0.9906], ["Al", 0.9347, 0.195, 0.0971], ["O", 0.2395, 0.8699, 0.1697], ["Si", 0.721, 0.7142, 0.1568], ["O", 0.4129, 0.9238, 0.7473], ["Al", 0.7873, 0.3126, 0.5348], ["O", 0.9245, 0.2556, 0.5571], ["O", 0.3065, 0.006, 0.5449], ["O", 0.2539, 0.0768, 0.7846], ["Al", 0.4364, 0.8184, 0.8863], ["N", 0.9016, 0.5982, 0.707], ["O", 0.864, 0.0031, 0.6177], ["Al", 0.5627, 0.3129, 0.5946], ["O", 0.0832, 0.4723, 0.911], ["N", 0.832, 0.9795, 0.8996], ["O", 0.4768, 0.9538, 0.147], ["O", 0.6927, 0.2251, 0.6109], ["Al", 0.7863, 0.6119, 0.9332], ["Al", 0.0158, 0.7549, 0.9099], ["O", 0.4503, 0.0535, 0.355], ["O", 0.777, 0.4237, 0.6306], ["O", 0.9473, 0.3183, 0.0106], ["Al", 0.7132, 0.874, 0.931], ["Al", 0.3392, 0.9477, 0.104], ["O", 0.5282, 0.5283, 0.8743], ["N", 0.0475, 0.4447, 0.5602], ["Al", 0.0673, 0.826, 0.643], ["O", 0.2885, 0.0966, 0.037], ["Si", 0.5268, 0.9939, 0.7769], ["Si", 0.0157, 0.3243, 0.6427], ["N", 0.1397, 0.2459, 0.9243], ["O", 0.0547, 0.8924, 0.5122], ["Al", 0.3459, 0.062, 0.9034], ["N", 0.4615, 0.6987, 0.9915], ["Si", 0.0313, 0.3486, 0.9075], ["O", 0.3204, 0.5189, 0.9353], ["Al", 0.5791, 0.3482, 0.1303], ["O", 0.6841, 0.6393, 0.4514], ["Al", 0.0548, 0.9776, 0.3878], ["Al", 0.9306, 0.218, 0.3957], ["O", 0.3287, 0.3067, 0.0602], ["O", 0.7057, 0.1799, 0.8455], ["O", 0.8281, 0.8595, 0.4224], ["O", 0.5559, 0.2585, 0.2578], ["O", 0.3542, 0.9191, 0.9538], ["N", 0.9541, 0.3597, 0.772], ["O", 0.9324, 0.6761, 0.4721], ["Al", 0.5696, 0.7126, 0.3604], ["Al", 0.7911, 0.7267, 0.5078], ["O", 0.7499, 0.7433, 0.8617], ["O", 0.3119, 0.2206, 0.3519], ["O", 0.6935, 0.8366, 0.0883], ["Al", 0.9092, 0.9746, 0.7576], ["Si", 0.9385, 0.6346, 0.1324], ["O", 0.9084, 0.4112, 0.3771], ["N", 0.9701, 0.4987, 0.1714], ["O", 0.3641, 0.6963, 0.7935], ["Si", 0.1744, 0.2043, 0.3106], ["Si", 0.107, 0.5351, 0.2102], ["O", 0.4807, 0.6269, 0.4407], ["Al", 0.2178, 0.7145, 0.7586], ["Al", 0.2836, 0.973, 0.6818], ["Al", 0.1284, 0.1551, 0.8011], ["N", 0.9216, 0.6585, 0.99], ["O", 0.9212, 0.0597, 0.4073], ["O", 0.042, 0.8601, 0.015], ["O", 0.604, 0.0338, 0.6773], ["Si", 0.8547, 0.4669, 0.7379], ["O", 0.1572, 0.2343, 0.1697], ["N", 0.2154, 0.5211, 0.1254], ["Al", 0.5454, 0.6096, 0.0892], ["Al", 0.4617, 0.2068, 0.3645], ["O", 0.0241, 0.0497, 0.826], ["Al", 0.3091, 0.0571, 0.4084], ["Si", 0.5802, 0.5612, 0.5181], ["O", 0.1208, 0.6788, 0.6451], ["N", 0.9658, 0.8253, 0.7662], ["O", 0.0221, 0.8701, 0.2829], ["Si", 0.4208, 0.6046, 0.8944], ["O", 0.6028, 0.6701, 0.2193], ["N", 0.8474, 0.7039, 0.2225], ["N", 0.6864, 0.0331, 0.4699], ["O", 0.4876, 0.4747, 0.1247], ["N", 0.5059, 0.1963, 0.5168], ["O", 0.1139, 0.2344, 0.6743], ["O", 0.5761, 0.8836, 0.8564], ["O", 0.0131, 0.0746, 0.081], ["Al", 0.341, 0.4471, 0.0821], ["Al", 0.6125, 0.482, 0.7692], ["Al", 0.1022, 0.8362, 0.1605], ["O", 0.7529, 0.7882, 0.6274], ["Al", 0.5876, 0.9923, 0.3549], ["N", 0.0799, 0.278, 0.3836], ["O", 0.5939, 0.8506, 0.34], ["O", 0.5645, 0.2924, 0.998], ["O", 0.4804, 0.1078, 0.8463], ["N", 0.1691, 0.063, 0.3401], ["O", 0.1526, 0.6892, 0.8936], ["O", 0.0684, 0.6816, 0.1809], ["Al", 0.008, 0.5906, 0.5934], ["Al", 0.7126, 0.2134, 0.2626], ["O", 0.7985, 0.1523, 0.0594], ["O", 0.5852, 0.5766, 0.6539], ["Al", 0.5747, 0.2396, 0.8657], ["Si", 0.2218, 0.2237, 0.0482], ["Al", 0.9835, 0.9944, 0.9684], ["Al", 0.1771, 0.5573, 0.9726], ["Si", 0.8225, 0.9873, 0.4858], ["Si", 0.046, 0.4123, 0.4176], ["O", 0.5558, 0.3434, 0.7446], ["O", 0.5848, 0.427, 0.4976]]}, "run_times": ["r²SCAN and HSE06 on the channel's crystal in our DFT code (4 atoms): 11 s on 16 vCPUs (Intel Xeon).", "melt and quench of the insulator on the channel with PET-MAD, 10 runs (309 atoms): 877 to 7,105 s each on 16 vCPUs (AMD EPYC, Intel Xeon).", "r²SCAN relaxation of the stack in our DFT code, 10 runs (399 atoms): 389 to 1,146 s each on 16 vCPUs (AMD EPYC, Intel Xeon).", "melt, quench and vibrations of the glass with PET-MAD, on its energy's gradient, 6 runs (125 atoms): 3,963 to 4,292 s each on 4 vCPUs (AMD EPYC).", "r²SCAN relaxation of the glass in our DFT code, 6 runs (125 atoms): 87 to 322 s each on 16 vCPUs (AMD EPYC).", "levels of the glass in our DFT code, once with HSE06 and twice with dielectric-dependent PBE0, 6 runs (125 atoms): 143 to 251 s each on 16 vCPUs (AMD EPYC, Intel Xeon)."]}